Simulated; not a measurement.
{"formula": "Sr2B5O9(OH)·H2O", "space_group": "P1", "property": "effective masses", "method": {"name": "r²SCAN without spin–orbit coupling or phonons, as the bare bands' conductivity masses, averaged over each edge's carriers at 300 K", "program": "The DFT code and BoltzTraP2 26.3.1", "known_error": "We have no test on bands as narrow as its holes', whose masses depend strongly on the functional, and whose real carriers often hop as small polarons, while in our tests the electrons' masses of 12 semiconductors were 8% off HSE06's."}, "notes": ["A carrier's mass is the harmonic mean over directions.", "The distance to the next band is the least at one k-point, among the states within 0.1 eV of the edge.", "A density-of-states mass gives the effective density of states at 300 K, and can lie under the conductivity mass where a band isn't parabolic.", "Coordinates of k are in the reciprocal axes of the conventional cell.", "The remaining notes are on the crystal's structure and ground state.", "The gap in r²SCAN is typically 20 to 30% too narrow, by our tests."], "values": {"electron_mass_mₑ": 0.61, "electron_masses_by_direction_mₑ": {"at 11° from the normal to the bc plane": 0.57, "at 11° from c": 0.62, "at 9° from b": 0.65}, "electron_density_of_states_mass_mₑ": 0.6, "effective_density_of_conduction_states_at_300_K_per_cm3": 1.2e+19, "conduction_bottom_at": "Γ", "distance_to_the_next_conduction_band_eV": 0.74, "hole_mass_mₑ": 11, "hole_masses_by_direction_mₑ": {"at 10° from [011]": 6.8, "at 24° from b": 11, "at 9° from the normal to the bc plane": 34}, "hole_density_of_states_mass_mₑ": 10, "effective_density_of_valence_states_at_300_K_per_cm3": 8e+20, "valence_top_at": "zone-boundary point k = (0.5, 0, 0)", "distance_to_the_next_valence_band_eV": 0.04}, "structure": {"cell": {"a": 6.495, "b": 6.512, "c": 11.329, "alpha": 88.33, "beta": 86.12, "gamma": 61.37}, "sites": [["Sr", "1a", 0, 0, 0], ["Sr", "1a", 0.0033, 0.813, 0.4759], ["Sr", "1a", 0.4132, 0.9532, 0.6879], ["Sr", "1a", 0.4126, 0.4544, 0.1946], ["H", "1a", 0.925, 0.6468, 0.7259], ["H", "1a", 0.9633, 0.2597, 0.2273], ["H", "1a", 0.8685, 0.2076, 0.7617], ["H", "1a", 0.8976, 0.7481, 0.2353], ["H", "1a", 0.9232, 0.9395, 0.7349], ["H", "1a", 0.9198, 1.0316, 0.233], ["B", "1a", 0.3119, 0.3432, 0.9563], ["B", "1a", 0.353, 0.1617, 0.4163], ["B", "1a", 0.4028, 0.4138, 0.7477], ["B", "1a", 0.4158, 0.9181, 0.2393], ["B", "1a", 0.4949, 0.6029, 0.9089], ["B", "1a", 0.493, 0.4109, 0.5218], ["B", "1a", 0.5301, 0.9153, 0.0144], ["B", "1a", 0.5754, 0.7247, 0.4329], ["B", "1a", 0.8715, 0.5236, 0.9949], ["B", "1a", 0.9055, 0.3313, 0.4746], ["O", "1a", 0.0163, 0.7919, 0.2487], ["O", "1a", 0.0963, 0.3571, 0.0148], ["O", "1a", 0.1381, 0.1691, 0.4789], ["O", "1a", 0.3097, 0.3139, 0.8276], ["O", "1a", 0.3185, 0.5623, 0.9772], ["O", "1a", 0.3363, 0.1367, 0.2852], ["O", "1a", 0.3727, 0.372, 0.4266], ["O", "1a", 0.3987, 0.3584, 0.6333], ["O", "1a", 0.4004, 0.881, 0.1228], ["O", "1a", 0.4413, 0.8475, 0.9156], ["O", "1a", 0.441, 0.6571, 0.5192], ["O", "1a", 0.497, 0.5499, 0.7811], ["O", "1a", 0.5033, 0.7252, 0.3109], ["O", "1a", 0.5109, 0.1457, 0.0079], ["O", "1a", 0.5511, 0.9525, 0.4603], ["O", "1a", 0.7306, 0.4449, 0.9512], ["O", "1a", 0.7499, 0.2541, 0.5118], ["O", "1a", 0.7867, 0.7529, 0.0234], ["O", "1a", 0.8305, 0.5535, 0.4344], ["O", "1a", 0.8507, 0.2111, 0.2076], ["O", "1a", 0.8512, 0.7934, 0.6846], ["O", "1a", 0.9887, 0.0471, 0.7706]], "relaxed_in": "r²SCAN", "starting_structure": "a measured one from the Crystallography Open Database"}, "ground_state": {"method": "r²SCAN", "program": "dft", "energy_above_hull_meV_per_atom": 0, "magnetic_order": "none"}, "run_times": {"this_property": ["r²SCAN single point with band energies, 6 runs (42 atoms, 24 k-points): from 10 s (bands at 1 k-point) to 81 s (bands at 320 k-points) on 16 vCPUs (AMD EPYC), summing to 5.5 min.", "BoltzTraP2, band interpolation and Boltzmann transport (42 atoms, 8 bands, 616 irreducible k-points): 10 s on 4 vCPUs (AMD EPYC).", "Together these used 88 vCPU-minutes."]}}